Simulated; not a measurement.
{"film": "amorphous In–Ga oxide (In:Ga = 1:1)", "defect": "one added H", "method": "Plane-wave PAW DFT in VASP 6.6.1, with the potentials In_d, Ga_d_GW, Zn, O and H, at 450 eV, in a periodic amorphous cell of about 72 metal atoms, made self-consistent at the one k-point (¼, ¼, ¼). Each run begins with a rough one in PBEsol, which in a charged cell gives a BRMIX warning, as it starts from neutral atoms. Every run is a single point at a structure that r²SCAN relaxed in our DFT code, in a cell that a learned potential had quenched. A defect's structure is a minimum from a search about one site. It needn't be the lowest there, nor its charge the stable one. The cell has one defect for about 100 O, and a uniform background cancels any charge. Its O are matched to the perfect film's by the least movement, which also names any vacant site, and a distance from the defect is from the nearest of that site and its H. r²SCAN and LAK are meta-GGAs, and HSE06 is a screened hybrid. A shift is a core electron's binding energy, as XPS sees it, less its element's mean in the perfect cell. An initial-state shift has no hole, and is that of the depth of r²SCAN's 1s level, for the metals too. A shift with the hole comes from the cost in total energy of taking an electron from one atom's O 1s, In 3d, Ga 2p or Zn 2p shell and out of the cell, while the valence electrons relax, without spin, and the atoms and the other core electrons are held. That cost less the 1s level's depth is set against its mean over eight O, or two atoms of that metal, drawn at random from the perfect cell, and the difference is added to the initial-state shift. A defect's cell is aligned with the perfect one on the levels of the half of the atoms that lie furthest from the defect. The atoms described are any hydroxyl's O, the nearest metal to any H on metal and, where electrons are trapped, the nearby metal or pair of metals whose spheres gain most s electrons in r²SCAN. Beside an H, those must also match the metals that hold the electrons in our DFT code. If that leaves no O or no metal, the most changed one is added, which is that within 4 Å whose 1s level the defect moves most, up or down. In, Ga and Zn count as bonded to O within 2.65, 2.35 and 2.5 Å, and to H within 2.45, 2.2 and 2.25, and H to O within 1.3.", "film's_making": "The film is modelled by 8 cubic, periodic and stoichiometric cells of 180 atoms, with no surface and no hydrogen of their own. A learned potential cooled each from a melt, at 10 K/ps from 1,900 to 700 K, at no pressure. r²SCAN relaxed the cells to zero pressure, though a cube keeps a shear stress of about 1 GPa, and aged them: it put a vacancy (neutral, and +2) or a proton at each O, or a hydride beside each metal atom, relaxed, undid that and relaxed again, and kept any form that was over 0.04 eV lower with no O–O or metal–metal bond. A wider search can still find lower ones. A sputtered or ALD film isn't made so, and its structure may differ.", "known_errors": "An initial-state shift can have the wrong sign beside a defect: in our first 450 or so defects, r²SCAN's hole added 0.4 to 1.0 eV at a hydroxyl, and took 0.3 to 1.0 eV from a metal with trapped electrons, 0.2 ± 0.1 from a hydride's metal and 0.1 ± 0.2 from an O beside a vacancy. Beside a charged defect that was alone, with no free carriers, the shifts would be roughly 0.2 eV higher for each positive charge and lower for each negative one, which can be 100% of them, and that isn't added. The few drawn atoms leave the zero of the shifts with a hole unsure by about 0.04 eV, or 8% of a shift of 0.5 eV. In five defects' cells, a cutoff of 600 eV or four k-points moved r²SCAN's shifts by at most 0.01 eV, or 2% of their mean size. Between gases, such shifts were within about 5% of those of PySCF with all electrons, though each metal had only two or three gases. No larger cell was tried, and no second code has repeated a film.", "lab_check": "Against hydroxyls' measured O 1s shifts in eight crystalline hydroxides and oxyhydroxides, r²SCAN's were 14% (0.16 eV) off on average, mostly too small, which passes our bar of 25%. LAK's and HSE06's were 12% off. In amorphous InGaZnO₄, ZnGa₂O₄ and ZnAl₂O₄, seven separations of O 1s from a metal's line, less the same in that metal's own oxide, were 92% (0.23 eV) off in r²SCAN, which misses that bar, though the sources themselves scatter by 0.1 to 0.3 eV. The shifts of metal–metal bonds in GaSe and InSe had the right sign and were 33% too small, but are too few for a test. No shift at a vacancy or a hydride was checked.", "series": "XPS shifts: added H atoms in amorphous In–Ga oxide (In:Ga = 1:1)", "cell": {"name": "cell 2, site 133", "atoms_with_no_defect": "In36 Ga36 O108", "side_Å": 13.21, "film's_density_g/cm³": 6.02}, "charge": "−1", "hydrogen_is": "H on metal", "atoms_within_4_Å_of_the_defect_or_described_below,_by_their_numbers_in_this_cell,_xyz_in_Å": "H 180: 0.00 0.00 0.00; Ga 50: 0.30 -1.00 1.22; Ga 61: 1.19 1.53 -0.34; O 133: 1.12 1.41 1.62; O 100: 0.03 -2.55 0.06; O 137: -0.53 2.46 -0.47; O 145: -2.26 -0.30 -1.16; Ga 37: -2.04 1.52 -1.08; O 157: 1.07 1.17 -2.30; O 85: 2.09 -1.50 1.14; O 93: 2.79 0.45 -0.56; O 135: -2.44 1.35 1.01; O 120: -0.53 -1.23 2.82; In 24: 2.01 -0.71 -2.40; In 10: -0.65 2.58 1.85; In 26: -3.43 -0.61 0.65; O 131: 0.09 -1.28 -3.30; Ga 56: 1.85 -3.10 0.04; Ga 51: -1.64 -3.31 -0.28; Ga 55: 3.57 -0.41 1.03; O 173: -2.62 -2.55 1.05; In 6: -2.06 -1.48 -2.90; O 142: 2.02 3.33 -0.42; O 138: -1.77 1.85 -3.03", "about_this_form": ["This form came from a search for H on metal, which usually isn't the lowest at this charge: in r²SCAN a hydroxyl beside a metal–metal bond is often lower."], "atoms": [{"line": "O 1s of atom 133", "is": "the most changed O within 4 Å", "neighbours_(and_how_many_O_each_metal_has)": "Ga at 1.97 Å (5 O), In at 2.13 Å (6 O), In at 2.19 Å (6 O)", "from_the_defect_Å": 2.42, "in_the_perfect_film": "Ga at 1.88 Å (4 O), Ga at 1.90 Å (5 O), In at 2.18 Å (6 O)", "moved_from_there_Å": 0.92, "initial-state_shift_in_r²SCAN_eV": -0.16, "of_which_the_change_from_the_perfect_film_eV": -0.56, "shift_with_the_hole_eV": {"r²SCAN": -0.39, "LAK": -0.4, "HSE06": -0.41}}, {"line": "Ga 2p of atom 50", "is": "the nearest metal to an H on metal", "neighbours": "O at 1.82, 1.86 and 1.96 Å; H at 1.61 Å; nearest metal Ga at 2.86 Å", "from_the_defect_Å": 1.61, "in_the_perfect_film": "O at 1.80, 1.85, 1.88 and 1.93 Å; nearest metal Ga at 2.87 Å", "moved_from_there_Å": 0.22, "initial-state_shift_in_r²SCAN_eV": -0.07, "of_which_the_change_from_the_perfect_film_eV": -0.09, "shift_with_the_hole_eV": {"r²SCAN": -0.22, "LAK": -0.23, "HSE06": -0.23}}], "other_atoms_within_4_Å": {"columns": "the atom (and its neighbours), its distance from the defect in Å, its initial-state shift in r²SCAN, and the change in that from the perfect film, in eV", "rows": ["Ga 61 (5 O and 1 H, was 5 O) 1.97 0.20 -0.11", "O 100 (Ga3) 2.55 -0.07 -0.43", "O 137 (InGa3) 2.56 0.07 -0.03", "O 145 (In2Ga) 2.56 -0.25 -0.10", "Ga 37 (5 O) 2.76 -0.15 -0.03", "O 157 (In2Ga2) 2.80 -0.18 -0.29", "O 85 (Ga3) 2.81 -0.33 -0.11", "O 93 (In2Ga2) 2.88 0.49 -0.07", "O 135 (In3Ga) 2.97 -0.36 -0.04", "O 120 (In2Ga) 3.12 -0.42 0.03", "In 24 (5 O) 3.20 0.58 -0.06", "In 10 (6 O) 3.24 0.18 -0.04", "In 26 (6 O) 3.54 0.24 -0.02", "O 131 (In3Ga) 3.54 0.15 -0.01", "Ga 56 (5 O) 3.61 -0.21 -0.11", "Ga 51 (4 O) 3.70 -0.13 -0.07", "Ga 55 (5 O) 3.74 0.06 -0.07", "O 173 (In2Ga) 3.80 -0.18 0.04", "In 6 (5 O) 3.85 0.21 0.01", "O 142 (Ga3) 3.92 0.23 -0.25", "O 138 (In2Ga2) 3.97 0.20 -0.03"]}, "initial-state_shifts_in_r²SCAN_of_the_cell's_108_O": {"mean_change_from_the_perfect_film_of_the_13_within_4_Å_eV": -0.14, "greatest_eV": {"here": 1.01, "at_the_same_sites_in_the_perfect_film": 1.05}, "number_over_+0.8_eV": {"here": 2, "at_the_same_sites_in_the_perfect_film": 2}}, "rough_addition_to_the_shifts_beside_the_defect_if_it_were_alone,_with_no_background_or_free_carriers,_as_a_point_charge_in_the_film's_calculated_static_permittivity_eV": -0.2, "mean_seconds_for_one_hole_on_16_vCPUs,_with_the_last_two_starting_from_r²SCAN's_orbitals": {"the start in PBEsol": 1189, "r²SCAN": 552, "LAK": 684, "HSE06": 3116}, "run_times": ["r²SCAN ground state, with core levels and field gradients, in VASP, 2 runs (180 to 181 atoms): 407 to 718 s each on 16 vCPUs (AMD EPYC).", "single points with a core hole in r²SCAN, then LAK, then HSE06, in VASP, 2 runs (181 atoms): 3,867 to 7,219 s each on 16 vCPUs (AMD EPYC).", "LAK ground state, with core levels and field gradients, in VASP (181 atoms): 827 s on 16 vCPUs (Intel Xeon).", "HSE06 ground state, with core levels and field gradients, in VASP (181 atoms): 3,055 s on 16 vCPUs (AMD EPYC)."]}